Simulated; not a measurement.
{"formula": "FeNi6Pt12", "space_group": "R-3", "property": "Bader charges", "method": {"name": "r²SCAN, with Bader's analysis of the density", "program": "our DFT code", "known_error": "In our tests on over 100 crystals, our DFT code's and VASP's mean charges of an element differed by 0.01 e in the median, and by about 0.3 e at most, in perchlorates, where our DFT code's match a calculation with all the electrons."}, "notes": ["Sites are numbered by element in the order of the structure's list, and are given only where an element's atoms differ by 0.05 e or more.", "A Bader charge is not an oxidation state: in a salt it's usually smaller, and in an alloy it also counts how the atoms share the space.", "Our own script averages the atoms' charges, and gives any maximum of the density on a bond between two like atoms of a non-metal or metalloid to those atoms.", "Electrons between the atoms, as in an electride, count as an atom's unless the density has a maximum there.", "The values leave out spin–orbit coupling.", "The remaining notes are on the crystal's structure and ground state.", "r²SCAN puts the magnetic metals Cr, Fe and Co too low in energy beside many of their compounds, so one that has been made can seem unstable, most of all where that element is among its competing phases.", "r²SCAN can give a metal moments that are too large, or that the real one lacks, and can choose the wrong order."], "structure": {"cell": {"a": 11.732, "c": 6.652}, "sites": [["Fe", "3a", 0, 0, 0], ["Ni", "18f", 0.0358, 0.2837, 0.3327], ["Pt", "18f", 0.0119, 0.14, 0.6665], ["Pt", "18f", 0.0672, 0.5616, 0.6686]], "relaxed_in": "r²SCAN", "starting_structure": "a calculated one from the Alexandria database"}, "values": {"mean_charges_e": {"Fe": 1.0, "Ni": 0.46, "Pt": -0.31}, "charges_of_unlike_sites_e": {"Pt1": -0.28, "Pt2": -0.34}, "mean_basin_volumes_Å3": {"Fe": 9.4, "Ni": 10.2, "Pt": 16.2}}, "ground_state": {"method": "r²SCAN", "program": "our DFT code", "energy_above_hull_meV_per_atom": 49, "magnetic_order": "ferromagnetic"}, "run_times": {"this_property": ["Our DFT code, r²SCAN single point with Bader charges (19 atoms, 392 k-points, spin-polarised): 4.6 min on 16 vCPUs (Intel Xeon)."]}}